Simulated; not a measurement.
{"formula": "Sr6RhPd2", "space_group": "P2_1/c", "property": "electric field gradients and quadrupole couplings", "method": {"name": "r²SCAN", "program": "our DFT code", "known_error": "In our tests on 74 crystals, 83 quadrupole couplings of various elements lay typically 10% from the measured ones, and within 25% four times in five, though small ones can be far off."}, "notes": ["The gradients are for atoms at rest. Vzz is the tensor's principal value of largest size. A coupling is the size of eQVzz/h, for the isotope's tabulated quadrupole moment Q (Stone, IAEA, INDC(NDS)-0833, 2021). A site's number counts its element's sites in the structure's order.", "The gradient at Pd is what is left of large parts that cancel. In our repeats of gradients over 0.3 × 10²¹ V/m² that passed our other checks, our DFT code's and VASP's sizes differed by over a quarter at 3 of 36 sites of Pd and 12 of 55 of Pt."], "caution": "Some of these results are doubtful; see the notes after them.", "structure": {"cell": {"a": 7.246, "b": 8.105, "c": 12.989, "beta": 123.54}, "sites": [["Sr", "4e", 0.0973, 0.183, 0.4333], ["Sr", "4e", 0.2503, 0.666, 0.4231], ["Sr", "4e", 0.398, 0.0498, 0.2463], ["Rh", "2a", 0, 0, 0], ["Pd", "4e", 0.1896, 0.1143, 0.7352]], "relaxed_in": "r²SCAN", "starting_structure": "a calculated one from the Alexandria database"}, "values": {"sites": {"Sr1": {"Vzz_1e21_V_per_m2": -3.56, "asymmetry": 0.91, "isotope": "87Sr", "quadrupole_coupling_size_MHz": 26.2, "highest_NQR_line_MHz": 4.06}, "Sr2": {"Vzz_1e21_V_per_m2": 1.5, "asymmetry": 0.9, "isotope": "87Sr", "quadrupole_coupling_size_MHz": 11.0, "highest_NQR_line_MHz": 1.71}, "Sr3": {"Vzz_1e21_V_per_m2": -4.04, "asymmetry": 0.79, "isotope": "87Sr", "quadrupole_coupling_size_MHz": 29.8, "highest_NQR_line_MHz": 4.71}, "Rh": {"Vzz_1e21_V_per_m2": -1.45, "asymmetry": 0.98}, "Pd": {"Vzz_1e21_V_per_m2": -3.75, "asymmetry": 0.98, "isotope": "105Pd", "quadrupole_coupling_size_MHz": 59.9, "highest_NQR_line_MHz": 15.9}}}, "ground_state": {"method": "r²SCAN", "program": "our DFT code", "energy_above_hull_meV_per_atom": 44, "magnetic_order": "none"}, "notes_on_the_results": {"notes": ["By Löwdin's projections, Pd's d orbitals hold 9.50 electrons, and dxy + dx²−y² − (dxz + dyz)/2 − dz² is −0.02, with z along the axis of Vzz. These counts move charge from anions to cations, so they compare only between sites with like neighbours, and to about 0.03 electron. A positive imbalance makes Vzz more positive, but uneven p orbitals, which aren't counted, often outweigh it.", "At Sr1, Sr2, Sr3 and Rh, a coarser mesh of k-points may change the gradient by up to a quarter, or by 0.04 × 10²¹ V/m² where it is small.", "Where the asymmetry is near 1, Vzz's sign and axis say little."]}, "run_times": {"this_property": ["Our DFT code, r²SCAN single point with electric field gradients, 2 runs (18 atoms): 14 s (140 k-points) and 47 s (288 k-points) on 16 vCPUs.", "Our DFT code, r²SCAN single point (18 atoms, 140 k-points): 31 s on 16 vCPUs (AMD EPYC).", "Together these used 25 vCPU-minutes."]}}